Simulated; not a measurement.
{"material": "amorphous Ta₀.₉La₀.₁O₂.₄ on Si", "family": "amorphous insulators on silicon, germanium and other cubic channels", "design": {"channel": "Si", "host": "Ta", "guest": "La", "share": 0.1, "nitrogen": 0}, "what": "one periodic stack of amorphous Ta₀.₉La₀.₁O₂.₄ and Si(001), with two interfaces", "formula": "La3Ta27O88Si88", "method": "A stack is periodic, with two abrupt interfaces on Si(001), and has no native oxide, interlayer, hydrogen or fixed charge. The insulator has just enough extra anions to take the electrons of the faces' cut bonds. The insulator was melted and quenched between the faces by the learned potential PET-MAD, with every mass set to 25 u, under restraints that keep the channel whole, its back bonds free of anions, the anions apart and the film unpolarised. Then r²SCAN relaxed it for up to about eight steps at one k-point, with the channel's inner planes held, and lined up the two sides by the potentials at their atoms. The insulator's edges are medians over 6 cells of the glass alone, which PET-MAD quenched and r²SCAN relaxed. They are from PBE0 with 1/ε∞ of exact exchange, in one snapshot of PET-MAD's zero-point and 300 K vibrations. The channel's edges are HSE06's at r²SCAN's lattice, with the valence edge raised as spin–orbit coupling raises r²SCAN's. The code is our DFT code, but for the channel's lattice and spin–orbit shift and the glass's ε∞, which are VASP's.", "check_against_measurements": {"summary": "This method failed its check, against internal photoemission from one group on 12 channels and photoemission from seven groups on silicon. Between channels, a change in the insulator's conduction edge over the channel's valence edge was 0.68 eV off (root mean square), where 0.5 was allowed and predicting no change gives 0.70. A change of insulator was 0.69 eV off for electrons, against 0.64, and 0.87 for holes, against 0.92. Without silica, both were about twice as far off as predicting no change. Against internal photoemission, the conduction edges of insulators other than silica lay 0.5 eV too low on silicon, on average, and 0.5 eV too high on germanium. Barriers for holes were 0.7 eV too high on average, and Al₂O₃'s and HfO₂'s on silicon 0.9 to 2.3 eV too high. Nine of the alloy channels weren't compared, SiGe among them. The channel's gap, which the barrier for electrons subtracts, is unchecked, as are the density, the permittivity and the bonds.", "properties": {}}, "caveats": ["The potential feels no long-range field, and it sets where the ions near the interface end up, and so the interface's dipole. Melting eight pairs again in r²SCAN moved their mean barriers by up to 0.7 eV, and the standard errors leave that out.", "A stack has a gap if r²SCAN gives it over 0.3 eV at its one k-point. The others are averaged in, and the mean is unsound if they are the majority.", "By our own rule, a cell is partly crystallised if its cations' strongest Bragg peak is over half a perfect crystal's. Glassy ones have 0.15 to 0.4 of it, and some lie between.", "The hybrid's gaps of these glasses can miss those of real films by about 2 eV either way. Silica's is 9.9 eV against a measured 8.9 (Afanas'ev and Stesmans, 2000)."], "against_photoemission": "This very pair wasn't compared. In the check's Ta₂O₅ on Si, the barrier for holes is 0.53 eV above one group's measured value. This design may miss by another amount.", "this_stack": {"electron_barrier_ev": 0.9, "hole_barrier_ev": 3.553, "r2scan_gap_at_one_k_point_ev": 1.289}, "mean_of_all_stacks": {"electron_barrier_ev": 0.774, "hole_barrier_ev": 3.682, "percent_with_a_gap": 90.0}, "partly_crystallised": false, "strongest_bragg_peak_of_the_cations": 0.242, "mean_atom_of_the_channel_faces": {"bonds_to_insulator_anions": 2.0, "bonds_to_insulator_cations": 0.0, "bonds_along_the_face": 0.0, "share_with_under_four_bonds": 0.0}, "largest_force_left_ev_angstrom": 0.124, "quench_ps": 13.8, "structure_from_learned_potential": {"lattice_angstrom": [[10.88, 0.0, 0.0], [0.0, 10.88, 0.0], [0.0, 0.0, 31.208]], "sites_fractional": [["Si", 0.022, 0.998, 0.4357], ["Si", 0.2206, 0.2124, 0.4361], ["Si", 0.0139, 0.5457, 0.4364], ["Si", 0.235, 0.7343, 0.4212], ["Si", 0.521, 0.0192, 0.4351], ["Si", 0.7189, 0.2337, 0.4374], ["Si", 0.5059, 0.524, 0.4322], ["Si", 0.7182, 0.7237, 0.4343], ["Si", 0.1136, 0.3718, 0.399], ["Si", 0.3708, 0.1205, 0.3924], ["Si", 0.1218, 0.879, 0.3848], ["Si", 0.3787, 0.6234, 0.3843], ["Si", 0.6173, 0.3744, 0.3927], ["Si", 0.8724, 0.1214, 0.3979], ["Si", 0.6234, 0.8746, 0.3922], ["Si", 0.8644, 0.6252, 0.39], ["Si", 0.9944, 0.2488, 0.3518], ["Si", 0.2532, 0.0009, 0.346], ["Si", 0.9934, 0.7477, 0.3467], ["Si", 0.2429, 0.4902, 0.3495], ["Si", 0.4954, 0.2486, 0.3489], ["Si", 0.7523, 0.0002, 0.3502], ["Si", 0.5029, 0.7547, 0.3462], ["Si", 0.7461, 0.494, 0.3482], ["Si", 0.125, 0.125, 0.305], ["Si", 0.375, 0.375, 0.305], ["Si", 0.125, 0.625, 0.305], ["Si", 0.375, 0.875, 0.305], ["Si", 0.625, 0.125, 0.305], ["Si", 0.875, 0.375, 0.305], ["Si", 0.625, 0.625, 0.305], ["Si", 0.875, 0.875, 0.305], ["Si", 0.0, 0.0, 0.2615], ["Si", 0.25, 0.25, 0.2615], ["Si", 0.0, 0.5, 0.2615], ["Si", 0.25, 0.75, 0.2615], ["Si", 0.5, 0.0, 0.2615], ["Si", 0.75, 0.25, 0.2615], ["Si", 0.5, 0.5, 0.2615], ["Si", 0.75, 0.75, 0.2615], ["Si", 0.125, 0.375, 0.2179], ["Si", 0.375, 0.125, 0.2179], ["Si", 0.125, 0.875, 0.2179], ["Si", 0.375, 0.625, 0.2179], ["Si", 0.625, 0.375, 0.2179], ["Si", 0.875, 0.125, 0.2179], ["Si", 0.625, 0.875, 0.2179], ["Si", 0.875, 0.625, 0.2179], ["Si", 0.0, 0.25, 0.1743], ["Si", 0.25, 0.0, 0.1743], ["Si", 0.0, 0.75, 0.1743], ["Si", 0.25, 0.5, 0.1743], ["Si", 0.5, 0.25, 0.1743], ["Si", 0.75, 0.0, 0.1743], ["Si", 0.5, 0.75, 0.1743], ["Si", 0.75, 0.5, 0.1743], ["Si", 0.125, 0.125, 0.1307], ["Si", 0.375, 0.375, 0.1307], ["Si", 0.125, 0.625, 0.1307], ["Si", 0.375, 0.875, 0.1307], ["Si", 0.625, 0.125, 0.1307], ["Si", 0.875, 0.375, 0.1307], ["Si", 0.625, 0.625, 0.1307], ["Si", 0.875, 0.875, 0.1307], ["Si", 0.0054, 0.9952, 0.0871], ["Si", 0.249, 0.2506, 0.0876], ["Si", 0.0029, 0.4975, 0.0861], ["Si", 0.2526, 0.7466, 0.0847], ["Si", 0.5005, 0.9988, 0.0857], ["Si", 0.7531, 0.2484, 0.086], ["Si", 0.5015, 0.4991, 0.0865], ["Si", 0.745, 0.7551, 0.0887], ["Si", 0.1327, 0.3753, 0.041], ["Si", 0.369, 0.1221, 0.0441], ["Si", 0.1287, 0.872, 0.0406], ["Si", 0.3775, 0.6199, 0.0402], ["Si", 0.6301, 0.376, 0.0426], ["Si", 0.8836, 0.1221, 0.0439], ["Si", 0.6279, 0.8774, 0.0409], ["Si", 0.8697, 0.6274, 0.0484], ["Si", 0.0316, 0.2227, 0.0012], ["Si", 0.2338, 0.0159, 0.9958], ["Si", 0.9717, 0.7647, 0.0039], ["Si", 0.2783, 0.4722, 0.9937], ["Si", 0.4796, 0.2663, 0.0046], ["Si", 0.7805, 0.9824, 0.999], ["Si", 0.5268, 0.725, 0.9992], ["Si", 0.7383, 0.5244, 0.0007], ["O", 0.8177, 0.4883, 0.9583], ["Ta", 0.3713, 0.8543, 0.5124], ["Ta", 0.9448, 0.3992, 0.7585], ["O", 0.4928, 0.2065, 0.8822], ["Ta", 0.4341, 0.5854, 0.6821], ["O", 0.9657, 0.5919, 0.4838], ["O", 0.7249, 0.3757, 0.7401], ["O", 0.2548, 0.924, 0.8668], ["O", 0.6573, 0.8942, 0.7225], ["O", 0.6063, 0.1003, 0.6684], ["O", 0.1222, 0.1047, 0.4501], ["Ta", 0.9216, 0.6657, 0.6724], ["O", 0.9088, 0.4859, 0.8832], ["O", 0.7654, 0.0789, 0.7775], ["O", 0.2887, 0.5157, 0.6983], ["La", 0.7104, 0.8388, 0.8593], ["Ta", 0.7313, 0.1407, 0.6295], ["O", 0.3854, 0.6375, 0.6252], ["O", 0.1044, 0.2549, 0.6308], ["O", 0.4567, 0.9, 0.7701], ["O", 0.734, 0.3184, 0.6537], ["O", 0.2888, 0.7871, 0.4668], ["O", 0.5404, 0.1868, 0.9669], ["O", 0.2916, 0.9575, 0.9521], ["O", 0.6459, 0.7209, 0.7932], ["Ta", 0.6237, 0.128, 0.9176], ["O", 0.9285, 0.8007, 0.8841], ["O", 0.1303, 0.1203, 0.9832], ["O", 0.8163, 0.5568, 0.6399], ["O", 0.5781, 0.5356, 0.6407], ["O", 0.4355, 0.7635, 0.6925], ["O", 0.727, 0.0701, 0.8652], ["O", 0.4782, 0.9567, 0.4813], ["Ta", 0.8673, 0.3482, 0.9163], ["O", 0.124, 0.9122, 0.6202], ["O", 0.5251, 0.3012, 0.523], ["O", 0.2957, 0.2569, 0.4777], ["O", 0.8776, 0.8724, 0.9869], ["O", 0.7851, 0.7754, 0.4765], ["O", 0.7408, 0.6786, 0.9043], ["Ta", 0.3753, 0.3697, 0.5174], ["O", 0.4017, 0.4939, 0.5583], ["O", 0.2684, 0.9522, 0.544], ["Ta", 0.2454, 0.5642, 0.886], ["Ta", 0.8044, 0.669, 0.7655], ["O", 0.745, 0.0462, 0.9538], ["O", 0.8647, 0.7804, 0.8049], ["O", 0.5539, 0.1726, 0.7448], ["O", 0.8288, 0.0949, 0.6886], ["O", 0.3831, 0.3668, 0.9844], ["O", 0.6297, 0.7432, 0.5911], ["O", 0.9739, 0.0089, 0.828], ["O", 0.9926, 0.8986, 0.4726], ["O", 0.9767, 0.2979, 0.708], ["O", 0.3376, 0.7018, 0.8955], ["O", 0.714, 0.9875, 0.5991], ["Ta", 0.5155, 0.6048, 0.5857], ["O", 0.5788, 0.3378, 0.8177], ["O", 0.3855, 0.3745, 0.7769], ["O", 0.4332, 0.6196, 0.7527], ["O", 0.6293, 0.6207, 0.987], ["Ta", 0.9388, 0.7522, 0.5098], ["O", 0.4698, 0.8706, 0.8508], ["La", 0.1838, 0.8446, 0.6966], ["Ta", 0.7203, 0.3468, 0.5411], ["O", 0.7517, 0.307, 0.4819], ["O", 0.265, 0.5862, 0.8225], ["O", 0.1382, 0.6273, 0.4329], ["O", 0.2182, 0.9197, 0.7809], ["O", 0.472, 0.7782, 0.955], ["O", 0.6518, 0.4953, 0.557], ["O", 0.6789, 0.2216, 0.5781], ["Ta", 0.0552, 0.2656, 0.5727], ["O", 0.9193, 0.2651, 0.7929], ["O", 0.0733, 0.1089, 0.551], ["O", 0.1089, 0.4451, 0.7651], ["O", 0.3506, 0.1397, 0.816], ["O", 0.8662, 0.5288, 0.7931], ["O", 0.4458, 0.7303, 0.5417], ["Ta", 0.7793, 0.8276, 0.5915], ["O", 0.2344, 0.513, 0.9458], ["O", 0.9139, 0.9075, 0.5554], ["O", 0.0994, 0.7744, 0.5362], ["O", 0.9991, 0.6806, 0.9619], ["Ta", 0.8629, 0.1285, 0.8294], ["O", 0.62, 0.1246, 0.4486], ["Ta", 0.2592, 0.5496, 0.7637], ["O", 0.5297, 0.4363, 0.7049], ["Ta", 0.4157, 0.2909, 0.8389], ["O", 0.9149, 0.7533, 0.7254], ["O", 0.0929, 0.0438, 0.6949], ["O", 0.5322, 0.9774, 0.9152], ["Ta", 0.6857, 0.0607, 0.7244], ["O", 0.8463, 0.6931, 0.5556], ["Ta", 0.093, 0.9329, 0.5649], ["Ta", 0.9997, 0.1648, 0.6719], ["O", 0.9207, 0.2326, 0.8752], ["O", 0.6713, 0.6431, 0.717], ["O", 0.8791, 0.5243, 0.7131], ["Ta", 0.3916, 0.8708, 0.9104], ["O", 0.0824, 0.6795, 0.6607], ["O", 0.9728, 0.2869, 0.9591], ["O", 0.8974, 0.3406, 0.5549], ["O", 0.8559, 0.8085, 0.6433], ["La", 0.0731, 0.8126, 0.8285], ["Ta", 0.5391, 0.7682, 0.7454], ["Ta", 0.9068, 0.6485, 0.9106], ["O", 0.4172, 0.4768, 0.4711], ["Ta", 0.5556, 0.3384, 0.757], ["O", 0.1905, 0.3404, 0.5483], ["Ta", 0.7133, 0.4671, 0.6808], ["Ta", 0.3474, 0.9642, 0.8159], ["O", 0.0898, 0.628, 0.8795], ["O", 0.9088, 0.1472, 0.6169], ["O", 0.3155, 0.3988, 0.8694], ["O", 0.1755, 0.6902, 0.7503], ["O", 0.6102, 0.6239, 0.4482], ["O", 0.7084, 0.2892, 0.9144]]}, "structure_after_r2scan": {"lattice_angstrom": [[10.88, 0.0, 0.0], [0.0, 10.88, 0.0], [0.0, 0.0, 31.208]], "sites_fractional": [["Si", 0.0268, 0.0012, 0.4374], ["Si", 0.224, 0.2153, 0.4374], ["Si", 0.0173, 0.547, 0.4366], ["Si", 0.2379, 0.7342, 0.4227], ["Si", 0.5255, 0.0228, 0.4357], ["Si", 0.7232, 0.2356, 0.4379], ["Si", 0.5123, 0.5282, 0.4325], ["Si", 0.7223, 0.7274, 0.4343], ["Si", 0.1168, 0.3729, 0.3996], ["Si", 0.3727, 0.1223, 0.3936], ["Si", 0.1246, 0.8799, 0.3865], ["Si", 0.3809, 0.6246, 0.3852], ["Si", 0.6207, 0.3759, 0.3935], ["Si", 0.8757, 0.1222, 0.399], ["Si", 0.6249, 0.8769, 0.3927], ["Si", 0.8681, 0.6269, 0.3905], ["Si", 0.9966, 0.2493, 0.3519], ["Si", 0.2547, 0.002, 0.3466], ["Si", 0.9962, 0.7499, 0.3471], ["Si", 0.2443, 0.492, 0.3497], ["Si", 0.4971, 0.25, 0.3493], ["Si", 0.754, 0.0021, 0.3503], ["Si", 0.5041, 0.756, 0.3464], ["Si", 0.7481, 0.4962, 0.3483], ["Si", 0.125, 0.125, 0.305], ["Si", 0.375, 0.375, 0.305], ["Si", 0.125, 0.625, 0.305], ["Si", 0.375, 0.875, 0.305], ["Si", 0.625, 0.125, 0.305], ["Si", 0.875, 0.375, 0.305], ["Si", 0.625, 0.625, 0.305], ["Si", 0.875, 0.875, 0.305], ["Si", 0.0, 0.0, 0.2615], ["Si", 0.25, 0.25, 0.2615], ["Si", 0.0, 0.5, 0.2615], ["Si", 0.25, 0.75, 0.2615], ["Si", 0.5, 0.0, 0.2615], ["Si", 0.75, 0.25, 0.2615], ["Si", 0.5, 0.5, 0.2615], ["Si", 0.75, 0.75, 0.2615], ["Si", 0.125, 0.375, 0.2179], ["Si", 0.375, 0.125, 0.2179], ["Si", 0.125, 0.875, 0.2179], ["Si", 0.375, 0.625, 0.2179], ["Si", 0.625, 0.375, 0.2179], ["Si", 0.875, 0.125, 0.2179], ["Si", 0.625, 0.875, 0.2179], ["Si", 0.875, 0.625, 0.2179], ["Si", 0.0, 0.25, 0.1743], ["Si", 0.25, 0.0, 0.1743], ["Si", 0.0, 0.75, 0.1743], ["Si", 0.25, 0.5, 0.1743], ["Si", 0.5, 0.25, 0.1743], ["Si", 0.75, 0.0, 0.1743], ["Si", 0.5, 0.75, 0.1743], ["Si", 0.75, 0.5, 0.1743], ["Si", 0.125, 0.125, 0.1307], ["Si", 0.375, 0.375, 0.1307], ["Si", 0.125, 0.625, 0.1307], ["Si", 0.375, 0.875, 0.1307], ["Si", 0.625, 0.125, 0.1307], ["Si", 0.875, 0.375, 0.1307], ["Si", 0.625, 0.625, 0.1307], ["Si", 0.875, 0.875, 0.1307], ["Si", 0.0051, 0.9953, 0.0875], ["Si", 0.2487, 0.2513, 0.088], ["Si", 0.0022, 0.4984, 0.0868], ["Si", 0.2515, 0.7477, 0.0854], ["Si", 0.4995, 0.9998, 0.0865], ["Si", 0.752, 0.2496, 0.0867], ["Si", 0.501, 0.4994, 0.0868], ["Si", 0.7445, 0.7557, 0.0891], ["Si", 0.132, 0.3781, 0.042], ["Si", 0.369, 0.1226, 0.0449], ["Si", 0.1283, 0.8724, 0.0408], ["Si", 0.3758, 0.6216, 0.0412], ["Si", 0.6294, 0.3762, 0.0429], ["Si", 0.8824, 0.1237, 0.0454], ["Si", 0.6259, 0.8792, 0.0419], ["Si", 0.8692, 0.6274, 0.0491], ["Si", 0.0314, 0.224, 0.0039], ["Si", 0.2328, 0.0186, 0.9974], ["Si", 0.9688, 0.7668, 0.0054], ["Si", 0.278, 0.4747, 0.9954], ["Si", 0.4774, 0.2678, 0.0059], ["Si", 0.7789, 0.9843, 0.0016], ["Si", 0.5245, 0.7272, 0.0012], ["Si", 0.7352, 0.5276, 0.0023], ["O", 0.8145, 0.4914, 0.9598], ["Ta", 0.3808, 0.8549, 0.5125], ["Ta", 0.9439, 0.4108, 0.7621], ["O", 0.4944, 0.2041, 0.8822], ["Ta", 0.44, 0.5893, 0.6831], ["O", 0.9645, 0.5914, 0.4845], ["O", 0.7301, 0.3919, 0.745], ["O", 0.2519, 0.9249, 0.8676], ["O", 0.6602, 0.9006, 0.7267], ["O", 0.6105, 0.106, 0.6708], ["O", 0.1256, 0.1084, 0.4526], ["Ta", 0.9286, 0.6726, 0.6728], ["O", 0.9126, 0.4871, 0.8852], ["O", 0.7702, 0.091, 0.7793], ["O", 0.297, 0.5155, 0.6999], ["La", 0.7068, 0.8419, 0.8613], ["Ta", 0.7349, 0.1459, 0.6311], ["O", 0.3937, 0.6426, 0.6265], ["O", 0.1033, 0.2693, 0.6335], ["O", 0.4532, 0.907, 0.7714], ["O", 0.7408, 0.3232, 0.6589], ["O", 0.2958, 0.787, 0.468], ["O", 0.5356, 0.1882, 0.9672], ["O", 0.2915, 0.9628, 0.9529], ["O", 0.6436, 0.725, 0.7947], ["Ta", 0.6235, 0.1302, 0.9193], ["O", 0.9258, 0.8031, 0.8832], ["O", 0.1296, 0.1229, 0.9848], ["O", 0.8237, 0.5609, 0.6418], ["O", 0.5836, 0.5387, 0.6424], ["O", 0.435, 0.7687, 0.6946], ["O", 0.7301, 0.0724, 0.8671], ["O", 0.4856, 0.9603, 0.4825], ["Ta", 0.867, 0.3516, 0.9193], ["O", 0.1321, 0.913, 0.6206], ["O", 0.5323, 0.3054, 0.524], ["O", 0.2982, 0.2613, 0.4795], ["O", 0.8745, 0.874, 0.9886], ["O", 0.7901, 0.7827, 0.4762], ["O", 0.7414, 0.681, 0.9055], ["Ta", 0.3828, 0.3742, 0.5175], ["O", 0.4096, 0.4935, 0.5609], ["O", 0.2747, 0.9478, 0.5446], ["Ta", 0.2476, 0.5682, 0.8874], ["Ta", 0.8052, 0.682, 0.7653], ["O", 0.7424, 0.0499, 0.9566], ["O", 0.859, 0.8014, 0.803], ["O", 0.5607, 0.1819, 0.7472], ["O", 0.8329, 0.0997, 0.6908], ["O", 0.3817, 0.3688, 0.9857], ["O", 0.6368, 0.747, 0.5945], ["O", 0.9811, 0.0201, 0.83], ["O", 0.0012, 0.9057, 0.4764], ["O", 0.9753, 0.3029, 0.7132], ["O", 0.3427, 0.7038, 0.896], ["O", 0.7163, 0.9945, 0.6009], ["Ta", 0.5223, 0.6092, 0.5859], ["O", 0.5803, 0.3451, 0.8208], ["O", 0.3887, 0.3806, 0.7791], ["O", 0.4367, 0.6243, 0.7544], ["O", 0.6271, 0.6241, 0.9881], ["Ta", 0.9422, 0.7525, 0.5093], ["O", 0.4671, 0.8793, 0.8517], ["La", 0.1938, 0.8532, 0.6969], ["Ta", 0.7247, 0.3514, 0.5415], ["O", 0.7575, 0.3073, 0.483], ["O", 0.2678, 0.5872, 0.8235], ["O", 0.1425, 0.6289, 0.4377], ["O", 0.2144, 0.9257, 0.7817], ["O", 0.4673, 0.7812, 0.9571], ["O", 0.6587, 0.5008, 0.5581], ["O", 0.6812, 0.2343, 0.5821], ["Ta", 0.0602, 0.2721, 0.5744], ["O", 0.9152, 0.2841, 0.7993], ["O", 0.082, 0.1131, 0.555], ["O", 0.1099, 0.4525, 0.7677], ["O", 0.3465, 0.1462, 0.8173], ["O", 0.8756, 0.551, 0.7956], ["O", 0.4572, 0.7315, 0.5427], ["Ta", 0.785, 0.835, 0.592], ["O", 0.2339, 0.5195, 0.9476], ["O", 0.9193, 0.9151, 0.5578], ["O", 0.0992, 0.7723, 0.5385], ["O", 0.9953, 0.6857, 0.9622], ["Ta", 0.8658, 0.1357, 0.8323], ["O", 0.6239, 0.1278, 0.4503], ["Ta", 0.2626, 0.5528, 0.7648], ["O", 0.5364, 0.4428, 0.7073], ["Ta", 0.4167, 0.2954, 0.8403], ["O", 0.9188, 0.7625, 0.7253], ["O", 0.0992, 0.0539, 0.6952], ["O", 0.536, 0.9757, 0.9169], ["Ta", 0.6906, 0.0678, 0.7265], ["O", 0.8489, 0.7003, 0.556], ["Ta", 0.0997, 0.9341, 0.5652], ["Ta", 0.0033, 0.1759, 0.6743], ["O", 0.9226, 0.2321, 0.8796], ["O", 0.672, 0.6536, 0.7178], ["O", 0.8809, 0.5352, 0.7155], ["Ta", 0.3916, 0.8744, 0.9119], ["O", 0.0904, 0.6845, 0.6629], ["O", 0.9704, 0.2911, 0.9625], ["O", 0.9008, 0.3435, 0.5565], ["O", 0.8633, 0.8152, 0.6436], ["La", 0.0702, 0.8193, 0.8284], ["Ta", 0.5376, 0.7761, 0.7474], ["Ta", 0.9082, 0.6506, 0.9107], ["O", 0.425, 0.4832, 0.4728], ["Ta", 0.5614, 0.3474, 0.7599], ["O", 0.1955, 0.3461, 0.5508], ["Ta", 0.7186, 0.4744, 0.6829], ["Ta", 0.3427, 0.9712, 0.8172], ["O", 0.0923, 0.6345, 0.881], ["O", 0.9115, 0.1543, 0.6199], ["O", 0.3203, 0.4025, 0.8722], ["O", 0.1823, 0.6949, 0.7509], ["O", 0.6154, 0.6277, 0.4499], ["O", 0.7088, 0.2904, 0.9169]]}, "definitions": "The barrier for holes is the channel's valence edge less the insulator's, and that for electrons is the insulator's conduction edge less the channel's. By our own rule, the glass's valence edge passes over one filled level for every 20 anions, which in oxides usually puts it 0.2 to 0.7 eV under the highest, and with nitrogen can put it further. Its conduction edge passes over up to as many empty levels that are spread over fewer than ten atoms.", "run_times": ["r²SCAN and HSE06 on the channel's crystal in our DFT code (8 atoms): 26 s on 16 vCPUs (Intel Xeon).", "melt, quench and vibrations of the glass with PET-MAD, 6 runs (102 atoms): 1,970 to 2,643 s each on 4 vCPUs (AMD EPYC).", "r²SCAN relaxation of the glass in our DFT code, 6 runs (102 atoms): 142 to 890 s each on 16 vCPUs (AMD EPYC, Intel Xeon).", "levels of the glass in our DFT code, once with HSE06 and twice with dielectric-dependent PBE0, 6 runs (102 atoms): 246 to 553 s each on 16 vCPUs (AMD EPYC).", "melt and quench of the insulator on the channel with PET-MAD, 10 runs (206 atoms): 891 to 1,404 s each on 16 vCPUs (AMD EPYC).", "r²SCAN relaxation of the stack in our DFT code, 10 runs (206 atoms): 92 to 307 s each on 16 vCPUs (AMD EPYC, Intel Xeon)."]}